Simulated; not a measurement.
{"formula": "NiSn2", "space_group": "Cmce", "property": "orbital make-up of the electronic states", "method": {"name": "r²SCAN, with Löwdin's projections of the states", "program": "our DFT code", "known_error": "In our tests on 61 crystals, our DFT code and VASP agreed within 0.05 eV on a centre and 1 point on a share nine times in ten, but another choice of orbitals often changes a share by 10 to 60% of itself, and typically moves a centre by 0.1 eV, or by 0.3 for an early metal's d and 0.7 for a metal's p."}, "notes": ["Our DFT code projects the states on free atoms' orbitals, made orthogonal by Löwdin's method, and our own script averages over energy, so counts and shares are approximate.", "A shell's centre is the mean energy of the middle 80% of its filled states, over all its element's atoms, and its marks are the means around their 10% and 90% points. Its count includes its share of the bonds, so a formally empty shell has one too.", "Energies are from the Fermi level, and states are counted down to −12 eV, or −17 for Sn 5s and Sn 5p. A shell may have gaps between its marks, so its centre is a mean and needn't be a level. Weight in a distant band can pull a mark far out, and the centre too.", "Densities of states are of both spins, and are converged to about 5%, except beside narrow peaks and in dips. Those at the Fermi level are averaged over about 0.1 eV, so beside a steep edge they take in its tail.", "The rest of the states lies in shells that aren't named, such as most elements' outer s, or in no orbital, as between the atoms. Most metals' empty p shells aren't projected on, so their neighbours' counts and shares take in part of that weight.", "These states are calculated without spin–orbit coupling, which would split Sn 5p.", "The remaining notes are on the crystal's structure and ground state.", "r²SCAN puts grey tin, the reference for Sn, about 0.1 eV per atom too far below white tin, the metal (against the real difference in Mehl et al., arXiv:2010.07168). So a metal's formation energy can be about 0.1 eV too high for each Sn atom, as our fit to measured intermetallics also finds, with a wide scatter. That changes its energy above the hull only where elemental Sn is a competing phase."], "values": {"filled_shells": {"Ni 3d": {"electrons_per_atom": 8.9, "centre_eV": -2.2, "lower_mark_eV": -3.5, "upper_mark_eV": -1.2}, "Sn 5s": {"electrons_per_atom": 1.5, "centre_eV": -7.64, "lower_mark_eV": -10.8, "upper_mark_eV": -2.5}, "Sn 5p": {"electrons_per_atom": 2.6, "centre_eV": -4.02, "lower_mark_eV": -8.8, "upper_mark_eV": -1.1}}, "states_at_the_fermi_level_per_eV_per_atom": 0.39, "mean_states_per_eV_per_atom_in_ranges_from_the_fermi_level": {"−1.5 to 0 eV": 0.53, "−0.3 to 0 eV": 0.41, "0 to 0.3 eV": 0.34, "0 to 1.5 eV": 0.41}, "shares_at_the_fermi_level_percent": {"Sn 5p": 39, "Ni 3d": 37, "Sn 5s": 18, "the rest": 5}, "states_at_the_fermi_level_per_eV_per_atom_of_its_element": {"Ni 3d": 0.44, "Sn 5s": 0.11, "Sn 5p": 0.23}}, "structure": {"cell": {"a": 11.774, "b": 6.306, "c": 6.295}, "sites": [["Ni", "8d", 0.1138, 0, 0], ["Sn", "8e", 0.25, 0.247, 0.25], ["Sn", "8f", 0, 0.1621, 0.6641]], "relaxed_in": "r²SCAN", "starting_structure": "a calculated one from the Alexandria database"}, "ground_state": {"method": "r²SCAN", "program": "our DFT code", "energy_above_hull_meV_per_atom": 48, "magnetic_order": "none"}, "notes_on_the_results": {"notes": ["Within 1.5 eV of the Fermi level the density of states, per eV and atom and averaged over about 0.1 eV, is highest (1.26) at the lower end of that range. Within 1.5 eV of the Fermi level it is lowest (0.30) at −0.55 eV.", "The remaining notes are on the crystal's structure and ground state.", "Another structure of this formula, one built by analogy with a form of PtSn₂, in space group Fm-3m, lies 37 meV per atom below the crystal."]}, "run_times": {"this_property": ["Our DFT code, r²SCAN single point with density of states (12 atoms, 294 k-points, 1,584-point k-mesh for the density of states): 35 s on 16 vCPUs (AMD EPYC)."]}}